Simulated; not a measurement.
{"formula": "Ti2S", "space_group": "Pnnm", "property": "orbital make-up of the electronic states", "method": {"name": "r²SCAN, with Löwdin's projections of the states", "program": "our DFT code", "known_error": "In our tests on 61 crystals, our DFT code and VASP agreed within 0.05 eV on a centre and 1 point on a share nine times in ten, but another choice of orbitals often changes a share by 10 to 60% of itself, and typically moves a centre by 0.1 eV, or by 0.3 for an early metal's d and 0.7 for a metal's p."}, "notes": ["Our DFT code projects the states on free atoms' orbitals, made orthogonal by Löwdin's method, and our own script averages over energy, so counts and shares are approximate.", "A shell's centre is the mean energy of the middle 80% of its filled states, over all its element's atoms, and its marks are the means around their 10% and 90% points. Its count includes its share of the bonds, so a formally empty shell has one too.", "Energies are from the Fermi level, and states are counted down to −17 eV. A shell may have gaps between its marks, so its centre is a mean and needn't be a level. Weight in a distant band can pull a mark far out, and the centre too.", "Densities of states are of both spins, and are converged to about 5%, except beside narrow peaks and in dips. Those at the Fermi level are averaged over about 0.1 eV, so beside a steep edge they take in its tail.", "The rest of the states lies in shells that aren't named, such as most elements' outer s, or in no orbital, as between the atoms. Most metals' empty p shells aren't projected on, so their neighbours' counts and shares take in part of that weight."], "caution": "The crystal's structure or ground state is in some doubt; see the notes after the results.", "values": {"filled_shells": {"Ti 3d": {"electrons_per_atom": 3.1, "centre_eV": -1.8, "lower_mark_eV": -6.4, "upper_mark_eV": -0.3}, "S 3p": {"electrons_per_atom": 4.5, "centre_eV": -6.09, "lower_mark_eV": -7.5, "upper_mark_eV": -4.5}}, "states_at_the_fermi_level_per_eV_per_atom": 0.62, "mean_states_per_eV_per_atom_in_ranges_from_the_fermi_level": {"−1.5 to 0 eV": 0.88, "−0.3 to 0 eV": 0.77, "0 to 0.3 eV": 0.53, "0 to 1.5 eV": 0.72}, "shares_at_the_fermi_level_percent": {"Ti 3d": 90, "S 3p": 3, "the rest": 7}, "states_at_the_fermi_level_per_eV_per_atom_of_its_element": {"Ti 3d": 0.83, "S 3p": 0.049}}, "structure": {"cell": {"a": 11.335, "b": 13.991, "c": 3.315}, "sites": [["Ti", "4g", 0.0301, 0.1105, 0], ["Ti", "4g", 0.0894, 0.5793, 0], ["Ti", "4g", 0.3104, 0.7086, 0], ["Ti", "4g", 0.3472, 0.48, 0], ["Ti", "4g", 0.3813, 0.9224, 0], ["Ti", "4g", 0.4113, 0.2434, 0], ["S", "4g", 0.0662, 0.2939, 0], ["S", "4g", 0.1857, 0.8509, 0], ["S", "4g", 0.2541, 0.089, 0]], "relaxed_in": "r²SCAN", "starting_structure": "a measured one from the Crystallography Open Database"}, "ground_state": {"method": "r²SCAN", "program": "our DFT code", "energy_above_hull_meV_per_atom": 0, "magnetic_order": "none"}, "notes_on_the_results": {"notes": ["Within 1.5 eV of the Fermi level the density of states, per eV and atom and averaged over about 0.1 eV, is highest (1.23) at the lower end of that range. Within 1.5 eV of the Fermi level it is lowest (0.45) at +0.35 eV.", "The remaining notes are on the crystal's structure and ground state.", "Learned potentials relaxed some other structures of this formula and put them higher, and DFT didn't calculate them, so one may still be lower."]}, "run_times": {"this_property": ["Our DFT code, r²SCAN single point with density of states (36 atoms, 99 k-points, 600-point k-mesh for the density of states): 2.2 min on 16 vCPUs (AMD EPYC)."]}}